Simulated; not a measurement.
{"formula": "Sc3Te", "space_group": "Cmcm", "property": "orbital make-up of the electronic states", "method": {"name": "r²SCAN, with Löwdin's projections of the states", "program": "our DFT code", "known_error": "In our tests on 61 crystals, our DFT code and VASP agreed within 0.05 eV on a centre and 1 point on a share nine times in ten, but another choice of orbitals often changes a share by 10 to 60% of itself, and typically moves a centre by 0.1 eV, or by 0.3 for an early metal's d and 0.7 for a metal's p."}, "notes": ["Our DFT code projects the states on free atoms' orbitals, made orthogonal by Löwdin's method, and our own script averages over energy, so counts and shares are approximate.", "A shell's centre is the mean energy of the middle 80% of its filled states, over all its element's atoms, and its marks are the means around their 10% and 90% points. Its count includes its share of the bonds, so a formally empty shell has one too.", "Energies are from the Fermi level, and states are counted down to −17 eV. A shell may have gaps between its marks, so its centre is a mean and needn't be a level. Weight in a distant band can pull a mark far out, and the centre too.", "Densities of states are of both spins, and are converged to about 5%, except beside narrow peaks and in dips. Those at the Fermi level are averaged over about 0.1 eV, so beside a steep edge they take in its tail.", "The rest of the states lies in shells that aren't named, such as most elements' outer s, or in no orbital, as between the atoms. Most metals' empty p shells aren't projected on, so their neighbours' counts and shares take in part of that weight.", "The d shell of Sc is wide enough to take in part of the neighbours' states, so its weight in the filled states and at the Fermi level can be too high.", "These states are calculated without spin–orbit coupling, which would split Te 5p."], "caution": "The crystal's structure or ground state is in some doubt; see the notes after the results.", "values": {"filled_shells": {"Sc 3d": {"electrons_per_atom": 2.0, "centre_eV": -1.17, "lower_mark_eV": -4.7, "upper_mark_eV": -0.2}, "Te 5s": {"electrons_per_atom": 1.7, "centre_eV": -12.81, "lower_mark_eV": -13.2, "upper_mark_eV": -11.1}, "Te 5p": {"electrons_per_atom": 4.5, "centre_eV": -4.68, "lower_mark_eV": -5.8, "upper_mark_eV": -2.7}}, "states_at_the_fermi_level_per_eV_per_atom": 0.73, "mean_states_per_eV_per_atom_in_ranges_from_the_fermi_level": {"−1.5 to 0 eV": 0.96, "−0.3 to 0 eV": 0.81, "0 to 0.3 eV": 0.79, "0 to 1.5 eV": 1.02}, "shares_at_the_fermi_level_percent": {"Sc 3d": 87, "Te 5p": 2, "the rest": 11}, "states_at_the_fermi_level_per_eV_per_atom_of_its_element": {"Sc 3d": 0.84, "Te 5s": 0.008, "Te 5p": 0.057}}, "structure": {"cell": {"a": 3.765, "b": 11.273, "c": 8.951}, "sites": [["Sc", "4c", 0, 0.055, 0.25], ["Sc", "8f", 0, 0.3661, 0.0369], ["Te", "4c", 0, 0.7651, 0.25]], "relaxed_in": "r²SCAN", "starting_structure": "a calculated one from the Alexandria database"}, "ground_state": {"method": "r²SCAN", "program": "our DFT code", "energy_above_hull_meV_per_atom": 20, "magnetic_order": "ferromagnetic", "kind_of_order_is_decided_in_this_method": false}, "notes_on_the_results": {"notes": ["Within 1.5 eV of the Fermi level the density of states, per eV and atom and averaged over about 0.1 eV, is highest (1.57) at −0.55 eV. It stays above half of that from −1.03 to −0.12 eV. Within 1.5 eV of the Fermi level it is lowest (0.57) at −1.25 eV.", "The remaining notes are on the crystal's structure and ground state.", "The magnetic order is undecided, since the lowest states are too close to rank with confidence. DFT often gives a metal weak moments that the real one lacks, so this one's may not be real."]}, "run_times": {"this_property": ["Our DFT code, r²SCAN single point with density of states (8 atoms, 400 k-points, 2,592-point k-mesh for the density of states, spin-polarised): 65 s on 16 vCPUs (AMD EPYC)."]}}